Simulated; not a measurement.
{"reaction": "BH2(CF3) → BH(CF3) + H", "what": "Loss of H from (trifluoromethyl)borane as a radical, in the gas", "ligands": {"CF3": "trifluoromethyl"}, "about": "Each species is calculated as one uncharged molecule in vacuum, in its lowest form found, whatever its form in a real solid, liquid or vapour. Molecules are chosen to fill series, and some have never been made.", "series": ["Loss of H from MH2(CF3) as a radical, in the gas", "Loss of X from B(CF3)X2 as a radical, in the gas", "Loss of H from BH2Z as a radical, in the gas"], "method": {"program": "The DFT code, in Gaussian basis sets, with all electrons and scalar relativity (X2C).", "structures": "Shapes, conformers and spins were searched with the learned potential OrbMol-v2. The lowest few of each spin were then relaxed in PBE0-D3(BJ), which also gave the harmonic vibrations. That used x2c-TZVPPall on C and H, and the energies' basis on other atoms.", "energies": "Single points on those structures, each with a search for lower electronic states, in x2c-TZVPPall (quadruple zeta from K on) with added diffuse functions, and with no counterpoise correction. Open shells are unrestricted, and so is a singlet where that lowers it. Each species has the spin that is lowest in ωB97M-V, which is the main method. ωB97M(2) is a double hybrid.", "CCSD(T)": "On restricted Hartree–Fock orbitals, in x2c-TZVPPall, plus MP2's change on going to x2c-QZVPPall with added diffuse functions. Hf to Hg instead have cc-pwCVTZ-PP and cc-pwCVQZ-PP, with core potentials. The valence is correlated, with any shells just under it, and the rest is frozen. It isn't extrapolated to a complete basis.", "thermal_terms": "An ideal gas at 1 bar, of rigid rotors with PBE0-D3(BJ)'s unscaled harmonic vibrations. The entropy of modes under about 100 cm⁻¹ is damped by Grimme's formula. Only one conformer counts, so entropies and free energies of floppy molecules are rough. All the methods share these terms, and the spin–orbit shift.", "charges_and_bond_orders": "Intrinsic charges and spin populations come from the DFT code's own form of intrinsic atomic orbitals, and bond orders are Wiberg–Mayer indices in similar orbitals.", "spin_orbit_coupling": "Only degenerate radicals' first-order lowering is counted, from their PBE0 orbitals, or for a free atom from the DFT code's built-in PBE atom."}, "check_against_measurements": "This reaction counts as unchecked, as the check had too few cases like it. On 36 measured main-group bond enthalpies (nearly all to H, halogens or alkyls, and none of them to Ga or In), ωB97M-V is off by a mean of 10 kJ/mol (3.1%), and passes the marks that were set beforehand.", "check_of_the_search": "Of 139 random reactions that were searched again, with 2.5 times the effort and other random starts, 0 of 263 species and 2 of 32 saddles came out over 4 kJ/mol lower. The largest fall in a barrier was 41 kJ/mol (13%). The reaction enthalpies moved by a mean of 0.1 kJ/mol (0.04%). That leaves out 1 whose repeat hadn't ended.", "products_less_reactants": {"enthalpy_at_298_K_kJ_per_mol": {"ωB97M-V": 453.0, "PBE0-D3(BJ)": 430.6, "r²SCAN-D4": 427.3, "ωB97M(2)": 449.1, "CCSD(T)": 447.6}, "agreement": "The 5 values agree on its sign. They span 26 kJ/mol, or 6% of ωB97M-V's.", "its_parts_kJ_per_mol": {"ωB97M-V electronic energy": 476.3, "spin–orbit shift": 0.0, "PBE0-D3(BJ) zero-point energy": -29.3, "heating to 298 K": 6.0}, "PBE0-D3(BJ)_entropy_at_298_K_J_per_mol_K": 119, "ωB97M-V_Gibbs_energy_at_1_bar_kJ_per_mol": {"298 K": 418, "500 K": 393, "700 K": 367}, "D3(BJ)_dispersion's_part_of_PBE0's_value_kJ_per_mol": 0.8}, "the_broken_bond_in_PBE0-D3(BJ)": {"ligand": "H", "distances_Å": {"B–H": 1.187}, "bond_order": 0.98, "relaxed_force_constant_N_per_m": 394, "ligand's_intrinsic_charge_e": 0.05, "ligand's_Bader_charge_e": -0.6, "electronic_energy_to_part_the_unrelaxed_fragments_kJ_per_mol": 456, "their_relaxation_afterwards_kJ_per_mol": {"the rest": -3, "the ligand": 0}}, "ceilings_on_the_rate": {"method": "A rough ceiling, as no path was searched: the equilibrium constant, times the rate at which the two products would rejoin if every collision of hard spheres 5 Å across did so, and at most kT/h. A barrier to rejoining, a change of spin or the need to line up makes the real rate lower, perhaps by powers of ten. It's the forward rate alone, in the high-pressure limit, so a small molecule at a reactor's pressure can be far slower, and a surface far faster. The rates aren't checked against measurements, and an error of 10 kJ/mol changes one 8-fold at 300 °C. The methods share their entropies, whose error can be tenfold too, and isn't in the spread.", "200 °C": {"log10_of_the_rate_per_s": {"ωB97M-V": -33.2, "PBE0-D3(BJ)": -30.7, "r²SCAN-D4": -30.3, "ωB97M(2)": -32.7, "CCSD(T)": -32.6}, "spread_across_methods_in_powers_of_ten": 2.8, "in_ωB97M-V": {"set_by": "the products' parting", "ΔH_kJ_per_mol": 456, "log10_of_the_prefactor_of_exp(−ΔH/RT)_per_s": 17.1}}, "300 °C": {"log10_of_the_rate_per_s": {"ωB97M-V": -24.4, "PBE0-D3(BJ)": -22.4, "r²SCAN-D4": -22.1, "ωB97M(2)": -24.1, "CCSD(T)": -23.9}, "spread_across_methods_in_powers_of_ten": 2.3, "in_ωB97M-V": {"set_by": "the products' parting", "ΔH_kJ_per_mol": 457, "log10_of_the_prefactor_of_exp(−ΔH/RT)_per_s": 17.2}}, "400 °C": {"log10_of_the_rate_per_s": {"ωB97M-V": -18.3, "PBE0-D3(BJ)": -16.5, "r²SCAN-D4": -16.3, "ωB97M(2)": -18.0, "CCSD(T)": -17.9}, "spread_across_methods_in_powers_of_ten": 2.0, "in_ωB97M-V": {"set_by": "the products' parting", "ΔH_kJ_per_mol": 458, "log10_of_the_prefactor_of_exp(−ΔH/RT)_per_s": 17.3}}}, "species": [{"species": "BH2(CF3)", "name": "(trifluoromethyl)borane", "formula": "CH2BF3", "spin": "singlet", "starts_relaxed": {"by the learned potential": 24, "by DFT, until clearly higher": 4}, "in_PBE0-D3(BJ)": {"bonds_to_the_centre": [{"ligand": "H", "count": 2, "distances_Å": {"B–H": 1.187}, "bond_order": 0.98, "relaxed_force_constant_N_per_m": 394, "ligand's_intrinsic_charge_e": 0.05}, {"ligand": "CF3", "count": 1, "distances_Å": {"B–C": 1.596}, "bond_order": 0.94, "relaxed_force_constant_N_per_m": 349, "ligand's_intrinsic_charge_e": -0.15}], "angles_degrees": {"C–B–H": [118], "H–B–H": [123]}, "centre's_charge_e": {"intrinsic": 0.05, "Bader": 1.93}, "dipole_moment_D": 1.88, "highest_filled_level_eV": -10.14, "orbital_gap_eV": 7.38, "zero_point_energy_kJ_per_mol": 90.3, "entropy_at_298_K_J_per_mol_K": 305, "strongest_harmonic_infrared_bands_[cm⁻¹,km/mol]": [[1002, 121], [1099, 173], [1179, 301], [1341, 60], [2752, 68]], "atoms_Å": "B 0.000 0.000 0.000; H -0.750 -0.686 0.613; H -0.332 0.663 -0.927; F 2.088 -1.037 -0.339; C 1.547 -0.031 0.393; F 1.796 -0.301 1.683; F 2.227 1.085 0.096"}}, {"species": "BH(CF3)", "name": "hydrido(trifluoromethyl)boron", "formula": "CHBF3", "spin": "doublet", "⟨S²⟩_in_ωB97M-V": 0.751, "starts_relaxed": {"by the learned potential": 24, "by DFT, until clearly higher": 4}, "in_PBE0-D3(BJ)": {"bonds_to_the_centre": [{"ligand": "H", "count": 1, "distances_Å": {"B–H": 1.187}, "bond_order": 0.99, "relaxed_force_constant_N_per_m": 394, "ligand's_intrinsic_charge_e": 0.05}, {"ligand": "CF3", "count": 1, "distances_Å": {"B–C": 1.591}, "bond_order": 0.96, "relaxed_force_constant_N_per_m": 341, "ligand's_intrinsic_charge_e": -0.15}], "angles_degrees": {"C–B–H": [125]}, "centre's_charge_e": {"intrinsic": 0.09, "Bader": 1.35}, "centre's_intrinsic_spin_population": 0.97, "dipole_moment_D": 1.61, "highest_filled_level_eV": -7.19, "orbital_gap_eV": 4.04, "zero_point_energy_kJ_per_mol": 61.0, "entropy_at_298_K_J_per_mol_K": 309, "strongest_harmonic_infrared_bands_[cm⁻¹,km/mol]": [[591, 29], [1102, 276], [1151, 231], [1292, 131], [2706, 33]], "atoms_Å": "B 0.000 0.000 0.000; H -1.151 0.283 0.068; F 2.328 0.368 -0.776; C 1.043 0.670 -0.997; F 0.744 0.244 -2.243; F 0.958 2.014 -0.991"}}, {"species": "H", "name": "hydrogen atom", "formula": "H", "smiles": "[H]", "spin": "doublet", "⟨S²⟩_in_ωB97M-V": 0.75}], "run_times": ["search over shapes, conformers and spins, with the learned potential OrbMol-v2, 2 runs (6 to 7 atoms): 16 to 25 s each on 4 vCPUs (AMD EPYC).", "PBE0-D3(BJ) relaxations and vibrations, in the DFT code, 3 runs (1 to 7 atoms): 4 to 123 s each on 4 vCPUs (AMD EPYC, Intel Xeon).", "single points in four functionals, with PBE0's charges and bond orders, in the DFT code, 3 runs (1 to 7 atoms): 7 to 50 s each on 4 vCPUs (AMD EPYC, Intel Xeon).", "CCSD(T) in a triple-zeta basis, and MP2 in a quadruple-zeta one, in the DFT code, 2 runs (6 to 7 atoms): 22 to 53 s each on 8 vCPUs (AMD EPYC).", "CCSD(T) in a triple-zeta basis, and MP2 in a quadruple-zeta one, in the DFT code (1 atoms): 2 s on 4 vCPUs (AMD EPYC).", "PBE0-D3(BJ) single points of the two unrelaxed fragments, in the DFT code (6 atoms): 7 s on 4 vCPUs (AMD EPYC)."]}